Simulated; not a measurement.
{"formula": "Ti3GeC2", "space_group": "P6_3/mmc", "property": "relaxed structure and ground state", "method": {"name": "r²SCAN", "program": "dft", "in_general": "The crystal is relaxed with density functional theory in a plane-wave PAW code, using r²SCAN, a meta-GGA functional, with spin. DFT starts from a learned potential's guess (PET-MAD or PET-OMat) where that lies near the starting structure, and from the starting structure too where the guess goes far. A few collinear magnetic orders are tried wherever a moment survives, and the relaxation keeps the starting symmetry unless such an order lowers it. All this is at 0 K, for perfectly ordered crystals, without zero-point energy, spin–orbit coupling, a Hubbard U or long-range dispersion forces."}, "values": {"volume_Å3_per_atom": 12.27, "density_g_per_cm3": 5.42, "formation_energy_eV_per_atom": -0.952, "cohesive_energy_eV_per_atom": 6.48, "band_gap_eV": 0.0, "magnetic_order": "none"}, "structure": {"cell": {"a": 3.09, "c": 17.803}, "sites": [["Ti", "2a", 0, 0, 0], ["Ti", "4f", "1/3", "2/3", 0.1328], ["Ge", "2b", 0, 0, 0.25], ["C", "4f", "1/3", "2/3", 0.572]], "relaxed_in": "r²SCAN", "starting_structure": "a calculated one from the Materials Project", "before_relaxation": {"space_group": "P6_3/mmc", "cell": {"a": 3.092, "c": 17.814}, "sites": [["Ti", "2a", 0, 0, 0], ["Ti", "4f", "1/3", "2/3", 0.133], ["Ge", "2b", 0, 0, 0.25], ["C", "4f", "1/3", "2/3", 0.572]]}}, "notes_on_the_results": {"notes": ["Relaxed Ti₃GeC₂: space group P6_3/mmc, 12 atoms in the primitive cell, 12.27 Å³ per atom, 5.42 g/cm³", "Neighbours: Ti1 has 6 C at 2.20 Å and 12 Ti (6 at 2.96 and 6 at 3.09 Å) [TiC₆ octahedron]. Ti2 has 3 C at 2.09 Å, 3 Ge at 2.75 Å and 9 Ti (3 at 2.96 and 6 at 3.09 Å). Ge has 6 Ti at 2.75 Å and 6 Ge at 3.09 Å [anticuboctahedron]. C has 6 Ti (3 at 2.09 and 3 at 2.20 Å) [CTi₆ octahedron, angles 87 to 96°].", "Formation energy: −0.952 eV per atom, from ω-Ti (space group P6/mmm, lower in r²SCAN than its usual form), Ge (space group Fd-3m) and graphite (space group P6_3/mmc).", "Magnetism: no moments. No lower state came from starting with parallel spins.", "Band gap (r²SCAN): none, so it is a metal. The density of states at the Fermi level, averaged over about 0.1 eV, is 0.33 per eV per atom."]}, "run_times": {"this_calculation": ["r²SCAN single point, 5 runs (12 atoms): from 7 s (288 k-points, light settings) to 12 s (288 k-points, spin-polarised, light settings) on 4 vCPUs (Intel Xeon), summing to 50 s.", "r²SCAN relaxation (12 atoms, 432 k-points, 6 steps): 8 s on 16 vCPUs (AMD EPYC).", "r²SCAN single point with band energies (12 atoms, 507 k-points, bands at 153 k-points): 14 s on 16 vCPUs (Intel Xeon).", "Together these used 9.2 vCPU-minutes."]}}